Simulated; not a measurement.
{"formula": "Li2SrMnCl8", "space_group": "P-1", "property": "refractive index and optical absorption", "method": {"name": "r²SCAN+U+rVV10 by independent particles, moved to HSE06's gap, without excitons, local fields, phonons or spin–orbit coupling", "program": "dft", "known_error": "We have no test on magnets, and in our tests on 54 other crystals with direct gaps over 1.2 eV, it missed the refractive index measured below the gap by 3% on average."}, "notes": ["In a magnet one shift for all transitions is crude, and those within an ion's own shell, which colour many such crystals, are missing.", "The onsets share the error of HSE06's gap. In our tests on 44 magnetic insulators of 3d metals, HSE06 missed the measured gap, mostly an edge of absorption, by 0.7 eV on average, and was usually too wide.", "The remaining notes are on the crystal's structure and ground state.", "In our tests on five chlorides and bromides, the gap in r²SCAN with a U was up to 1.5 eV too narrow.", "r²SCAN+U+rVV10 can choose the wrong magnetic order, or give one to a crystal that really has none."], "caution": "The crystal's structure or ground state is in some doubt; see the notes after the results.", "values": {"refractive_index_at_long_wavelengths": 2.0, "electronic_permittivity": 4.0, "refractive_index_at_589_nm": 2.15, "refractive_index_at_589_nm_by_polarisation": {"at 48° from b": 2.02, "at 43° from a": 2.14, "at 48° from a": 2.28}, "birefringence_at_long_wavelengths": 0.057, "birefringence_at_589_nm": 0.267, "abbe_number": null, "onset_of_direct_absorption_at_1_per_μm_eV": 1.78, "onset_above_band_gap_eV": 0.04, "onset_of_direct_absorption_at_10_per_μm_eV": 2.4, "direct_absorption_at_589_nm_per_μm": 5.9, "efficiency_of_an_ideal_solar_cell_0.5_μm_thick_by_direct_absorption_percent": 26.6}, "structure": {"cell": {"a": 6.094, "b": 6.335, "c": 8.074, "alpha": 65.92, "beta": 89.47, "gamma": 81.3}, "sites": [["Li", "2i", 0.4771, 0.3134, 0.2004], ["Sr", "1a", 0, 0, 0], ["Mn", "1b", 0, 0, 0.5], ["Cl", "2i", 0.0747, 0.2746, 0.2165], ["Cl", "2i", 0.154, 0.2029, 0.6342], ["Cl", "2i", 0.3343, 0.7787, 0.5149], ["Cl", "2i", 0.4332, 0.7234, 0.0707]], "relaxed_in": "r²SCAN+U+rVV10 (U = 1.7 eV on Mn)", "starting_structure": "a calculated one from the Alexandria database"}, "ground_state": {"method": "r²SCAN+U+rVV10", "program": "dft", "energy_above_hull_meV_per_atom": 76, "magnetic_order": "antiferromagnetic", "kind_of_order_is_decided_in_this_method": false}, "notes_on_the_results": {"notes": ["Every transition is moved up by 0.85 eV, which makes the least direct gap 1.75 eV, as in HSE06. That is also its band gap, to within 0.02 eV.", "The transition across r²SCAN+U+rVV10's least direct gap is weak: its Kane energy 2|p|²/m is 0.04 eV, as a mean over polarisations. That is summed over the 2 transitions within about 0.03 eV of the lowest. No transition at that point up to 3.0 eV higher has a mean Kane energy of 1 eV.", "Some polarisation reaches 1 per μm at 1.75 eV, and at 1.92 eV all of them do, a spread of 0.17 eV. The first polarisation lies nearly perpendicular to the ab plane and the last at 49° from a, 79° apart.", "Up to 9 eV, the mean ε₂, smoothed by 0.1 eV, has peaks of 2.3 at 2.6 eV, 2.4 at 3.1 eV, 3.5 at 5.0 eV and 1.4 at 7.4 eV.", "Light of 589 nm lies above the direct gap, so the index there is the real part of a complex one, which we haven't tested and which can change fast with the wavelength. The mean index doesn't rise from 656 nm to 486, where it is 2.37 and 2.17, so it has no Abbe number.", "Sunlight (AM1.5G) offers 21.5 mA/cm² above the band gap of 1.73 eV, of which a film 500 nm thick on a mirror, with no reflection at its front, absorbs 20.1. With only the radiative loss of a perfect absorber with that gap, a film's efficiency would be 26.6%.", "The remaining notes are on the crystal's structure and ground state.", "The magnetic order is undecided, since the lowest states are too close to rank with confidence.", "The gap depends on the order: in r²SCAN+U+rVV10 and on the same k-points, another state, with a net moment of 3.0 μB per formula unit, has a gap that is 0.20 eV narrower."]}, "run_times": {"this_property": ["HSE06 single point with band energies (24 atoms, 16 k-points, bands at 4 k-points, spin-polarised): 69 s on 32 vCPUs (Intel Xeon).", "r²SCAN+U+rVV10 single point with independent-particle optics (24 atoms, 72 k-points, 36-point k-mesh for the optics, 211 bands, k·p interpolation between the k-points, spin-polarised): 1.8 min on 16 vCPUs (Intel Xeon).", "r²SCAN+U+rVV10 single point with independent-particle optics (24 atoms, 72 k-points, 1 k-point for the optics, 55 empty bands, spin-polarised): 3.0 min on 16 vCPUs (Intel Xeon).", "Together these used 1.9 vCPU-hours."]}}